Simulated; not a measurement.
{"formula": "SrY2IrO6", "space_group": "P2_1/c", "property": "electric field gradients and quadrupole couplings", "method": {"name": "r²SCAN", "program": "dft", "known_error": "These runs use the DFT code's usual PAW data, as the ground state did."}, "notes": ["The gradients are for atoms at rest. Vzz is the tensor's principal value of largest size. A coupling is the size of eQVzz/h, for the isotope's tabulated quadrupole moment Q (Stone, IAEA, INDC(NDS)-0833, 2021). A site's number counts its element's sites in the structure's order.", "Spin–orbit coupling is left out, which can move the gradients at and beside Ir. In our tests it moved some heavy elements' by next to nothing, and Bi's in Bi₂Se₃ by over half.", "The gradients are those of the magnetic state, whose order, uneven filling of the orbitals or slight distortion can give a site a gradient or an asymmetry that the structure's symmetry forbids. Where it makes a site's atoms differ, the largest is given. An NQR line leaves out the hyperfine field of that order, which would split it.", "The gradient at Ir depends on how its open d shell is filled, which spin–orbit coupling, left out here, can change. In our tests on four salts of Fe with nearly degenerate d orbitals, the splittings were mostly 1.6 to 3 times too large.", "The remaining notes are on the crystal's structure and ground state.", "The magnetic orders were compared without spin–orbit coupling, which is strong on Ir, and can change which is lowest.", "r²SCAN can choose the wrong magnetic order, or give one to a crystal that really has none."], "caution": "The crystal's structure or ground state is in some doubt; see the notes after the results.", "structure": {"cell": {"a": 5.515, "b": 5.986, "c": 10, "beta": 123.61}, "sites": [["Y", "4e", 0.213, 0.0373, 0.7203], ["Sr", "2a", 0, 0, 0], ["Ir", "2d", 0.5, 0, 0.5], ["O", "4e", 0.162, 0.1533, 0.4772], ["O", "4e", 0.2251, 0.7359, 0.3835], ["O", "4e", 0.4295, 0.1246, 0.2865]], "relaxed_in": "r²SCAN", "starting_structure": "a guess, made by putting other elements into a known structure and scaling its cell"}, "values": {"sites": {"Y": {"Vzz_1e21_V_per_m2": -10.6, "asymmetry": 0.69}, "Sr": {"Vzz_1e21_V_per_m2": -13.7, "asymmetry": 0.55, "isotope": "87Sr", "quadrupole_coupling_size_MHz": 101, "highest_NQR_line_MHz": 16.4}, "Ir": {"Vzz_1e21_V_per_m2": -32.5, "asymmetry": 0.67, "Vzz_axis": "at 83° to its shortest bond (to O)", "isotope": "191Ir", "quadrupole_coupling_size_MHz": 642, "highest_NQR_line_MHz": 344}, "O1": {"Vzz_1e21_V_per_m2": 6.84, "asymmetry": 0.5, "isotope": "17O", "quadrupole_coupling_size_MHz": 4.24, "highest_NQR_line_MHz": 1.22}, "O2": {"Vzz_1e21_V_per_m2": 7.85, "asymmetry": 0.57, "isotope": "17O", "quadrupole_coupling_size_MHz": 4.86, "highest_NQR_line_MHz": 1.38}, "O3": {"Vzz_1e21_V_per_m2": 8.18, "asymmetry": 0.11, "isotope": "17O", "quadrupole_coupling_size_MHz": 5.06, "highest_NQR_line_MHz": 1.52}}}, "ground_state": {"method": "r²SCAN", "program": "dft", "energy_above_hull_meV_per_atom": 155, "magnetic_order": "antiferromagnetic"}, "notes_on_the_results": {"notes": ["By Löwdin's projections in the DFT code, Ir's d orbitals hold 7.01 electrons, and dxy + dx²−y² − (dxz + dyz)/2 − dz² is −0.61, with z along the axis of Vzz. These counts move charge from anions to cations, so they compare only between sites with like neighbours, and to about 0.03 electron. A positive imbalance makes Vzz more positive, but uneven p orbitals, which aren't counted, often outweigh it.", "The gradient at Ir is less sure than the known error says.", "The remaining notes are on the crystal's structure and ground state.", "The crystal's relaxation moved far from the starting structure.", "Without a U, the gap in r²SCAN of a compound with moments on an open d shell can be several times too narrow.", "We don't give the band gap with spin–orbit coupling, which is in doubt."]}, "run_times": {"this_property": ["r²SCAN single point with electric field gradients (40 atoms, 80 k-points, spin-polarised): 2.0 min on 16 vCPUs (Intel Xeon).", "r²SCAN single point (40 atoms, 80 k-points, spin-polarised): 94 s on 16 vCPUs (AMD EPYC).", "Together these used 57 vCPU-minutes."]}}